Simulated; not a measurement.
{"material": "amorphous B₅₁Si₄₉ oxynitride with 22% N", "family": "silicate glasses and oxynitrides", "design": {"base": "Si", "second": "B", "second_percent": 51, "third": null, "third_percent": 0, "fourth": null, "fourth_percent": 0, "nitrogen": 22}, "nominal_atomic_percent": {"B": 19.83, "N": 13.45, "O": 47.67, "Si": 19.05}, "method": "One cell of this glass, which learned potentials quenched from the melt and DFT then relaxed. One cell's values scatter about the glass's. Springs kept the hot anions from pairing. So fast a quench leaves more disorder than a real glass has, and the composition may really crystallise or unmix. VASP then calculated the cells in r²SCAN+rVV10 at one k-point, without spin. A cell counts as relaxed if no force is over 0.15 eV/Å. A learned potential proposes how the ions follow a strain or a field, and directions in which it slides are pinned. That can leave one cell's modulus a fifth too high. The moduli are Voigt's averages, an upper bound. Neighbours are counted within 1.32 times the cation's usual distance to its three nearest anions, and their means are over the cations. The mean bond length averages each kind of bond's median. The formation energy is from the elements' crystals and molecules, whose runs had their own cutoff and k-meshes, with no correction. The electrons' responses are plain r²SCAN's. The spectrum is of independent electrons on a finer mesh, with the empty bands raised by HSE06's shift. Tauc's line is fitted where α is 30,000 to 100,000 per cm, and no gap is given where it ends well below the cells' lowest transitions. The index is at 633 nm, from ε∞ in a finite field, with that spectrum's dispersion.", "check_against_measurements": {"summary": "Against measurements on dense films and bulk glasses of oxides and oxynitrides, this method's mean error, and its root-mean-square error in a change, were: density 1% low and 5% (45 cases); Young's modulus 18% low and 21% (29 cases); index 1% high and 3% (34 cases); dielectric constant κ 3% low and 37% (76 cases); Tauc gap 13% low and 23% (31 cases, and 1 with no value). Over amorphous materials of all sorts, they were 1% high and 2% for 50 bond lengths, and 1% high and 13% for 53 coordination numbers. No formation energy or thermal conductivity was compared.", "properties": {"density": {"bar": "met", "least_change_taken_as_resolved": "12%"}, "Young's modulus": {"bar": "missed, with an error in a change of 21% (23% among films), against a bar of 11% and 64% for predicting no change", "least_change_taken_as_resolved": "26%"}, "refractive index": {"bar": "missed, with an error in a change of 4.1% among films, against a bar of 3.5% and 19% for predicting no change", "least_change_taken_as_resolved": "7%"}, "dielectric constant κ": {"bar": "missed, with an error in a change of 37% (45% among films), against a bar of 15% and 90% for predicting no change", "least_change_taken_as_resolved": "57%"}, "Tauc gap": {"bar": "missed, with an error in a change of 23%, against a bar of 9% and 39% for predicting no change", "least_change_taken_as_resolved": "26%"}, "mean bond length": {"bar": "missed, with an error in a change of 2.7% among films, against a bar of 2% and 22% for predicting no change", "least_change_taken_as_resolved": "4%"}, "mean coordination number": {"bar": "missed, with an error in a change of 13% (15% among films), against a bar of 10% and 69% for predicting no change", "least_change_taken_as_resolved": "17%"}}}, "caution": "Some of these results are doubtful; see the notes after them.", "atoms_in_the_cell": {"B": 21, "N": 13, "O": 48, "Si": 18}, "density_g_per_cm3": 2.095, "youngs_modulus_gpa": 51.874, "mean_coordination": 3.462, "mean_bond_length_angstrom": 1.534, "formation_energy_ev_per_atom": -2.317, "static_dielectric_constant": 4.022, "refractive_index": 1.537, "tauc_gap_ev": 5.844, "bulk_modulus_gpa": 40.746, "shear_modulus_gpa": 20.14, "electronic_dielectric_constant": 2.329, "hse06_gap_between_levels_at_gamma_ev": 6.417, "failures": [], "structure_from_the_learned_potential": {"cubic_cell_side_angstrom": 10.991, "positions_angstrom": {"B": [[9.135, 4.315, 8.368], [8.049, 5.393, 2.505], [10.38, 8.28, 3.652], [9.707, 5.705, 6.493], [2.744, 2.949, 6.749], [6.901, 3.141, 8.732], [9.608, 10.238, 2.576], [6.608, 2.706, 0.349], [6.444, 9.218, 1.119], [10.558, 3.741, 10.31], [3.234, 4.031, 8.954], [2.951, 6.553, 9.274], [9.165, 9.13, 8.246], [9.914, 1.465, 5.232], [7.693, 8.603, 10.074], [3.359, 7.781, 3.073], [5.622, 1.32, 7.3], [3.234, 6.457, 0.949], [4.771, 0.406, 9.215], [1.364, 0.962, 5.686], [6.156, 10.483, 10.772]], "N": [[9.59, 8.81, 2.571], [2.562, 6.96, 2.167], [1.801, 1.025, 0.827], [7.783, 3.996, 7.983], [7.333, 3.167, 5.149], [8.876, 4.237, 2.896], [6.049, 10.614, 1.245], [4.422, 5.62, 1.176], [0.092, 2.481, 1.83], [2.622, 6.828, 10.667], [6.451, 9.062, 10.652], [1.57, 8.396, 6.222], [8.654, 5.168, 5.66]], "O": [[5.501, 3.143, 1.032], [3.909, 8.934, 6.162], [4.616, 0.586, 7.887], [10.718, 6.463, 6.007], [0.018, 0.73, 5.562], [3.568, 3.664, 5.931], [3.484, 6.304, 6.097], [2.248, 10.986, 5.26], [6.922, 3.127, 10.086], [3.781, 0.172, 10.096], [2.205, 9.442, 0.36], [0.233, 7.225, 3.538], [9.636, 10.328, 8.764], [5.985, 2.468, 7.96], [9.822, 4.266, 0.347], [6.576, 1.105, 3.555], [10.274, 8.859, 4.869], [1.81, 2.117, 6.226], [0.511, 5.017, 2.228], [9.904, 3.5, 9.148], [10.827, 10.883, 2.741], [10.412, 10.963, 0.206], [0.352, 8.673, 9.806], [0.907, 3.402, 10.466], [2.805, 8.836, 3.747], [0.335, 7.352, 0.915], [6.044, 0.4, 9.766], [2.845, 3.486, 1.353], [8.675, 0.852, 5.226], [8.751, 6.366, 1.866], [9.781, 5.391, 7.826], [6.134, 0.914, 6.119], [3.982, 3.721, 10.044], [2.838, 3.049, 8.111], [10.04, 2.798, 4.876], [4.702, 7.461, 3.143], [2.956, 5.333, 8.674], [6.717, 5.538, 2.756], [9.87, 8.471, 7.32], [8.523, 10.985, 2.316], [7.981, 8.643, 8.74], [8.681, 8.181, 10.949], [1.271, 0.019, 9.373], [5.805, 5.102, 6.352], [7.447, 1.888, 1.037], [3.083, 7.624, 8.435], [4.525, 5.029, 3.983], [7.032, 8.387, 1.995]], "Si": [[10.876, 10.26, 9.777], [0.19, 0.791, 1.441], [8.813, 3.841, 4.555], [0.893, 6.585, 2.231], [10.266, 3.981, 1.9], [5.132, 5.912, 2.76], [4.203, 4.009, 0.629], [10.908, 8.065, 6.151], [7.263, 4.381, 6.373], [4.356, 5.034, 5.596], [7.09, 0.689, 2.086], [3.043, 7.688, 6.809], [7.17, 1.497, 5.015], [2.608, 9.425, 5.258], [1.393, 8.088, 10.913], [8.555, 7.932, 1.565], [2.311, 10.92, 10.639], [1.528, 2.713, 0.847]]}}, "structure_relaxed_by_dft": {"cubic_cell_side_angstrom": 11.007, "positions_angstrom": {"B": [[9.148, 4.323, 8.38], [8.064, 5.399, 2.498], [10.399, 8.293, 3.653], [9.719, 5.719, 6.508], [2.746, 2.96, 6.759], [6.913, 3.144, 8.743], [9.608, 10.255, 2.587], [6.621, 2.707, 0.345], [6.466, 9.231, 1.126], [10.583, 3.744, 10.323], [3.226, 4.04, 8.97], [2.947, 6.564, 9.295], [9.186, 9.142, 8.258], [9.921, 1.463, 5.232], [7.697, 8.612, 10.09], [3.362, 7.786, 3.073], [5.615, 1.334, 7.313], [3.231, 6.455, 0.957], [4.771, 0.413, 9.234], [1.366, 0.963, 5.686], [6.147, 10.49, 10.784]], "N": [[9.604, 8.826, 2.581], [2.561, 6.962, 2.175], [1.803, 1.019, 0.846], [7.801, 3.989, 7.992], [7.34, 3.169, 5.149], [8.888, 4.244, 2.894], [6.056, 10.63, 1.241], [4.43, 5.627, 1.18], [0.089, 2.484, 1.829], [2.626, 6.837, 10.689], [6.459, 9.072, 10.669], [1.58, 8.404, 6.232], [8.675, 5.161, 5.674]], "O": [[5.509, 3.148, 1.022], [3.912, 8.963, 6.17], [4.607, 0.604, 7.904], [10.73, 6.479, 6.02], [0.015, 0.742, 5.575], [3.568, 3.693, 5.95], [3.512, 6.333, 6.116], [2.238, 10.993, 5.252], [6.942, 3.117, 10.096], [3.785, 0.186, 10.124], [2.213, 9.451, 0.365], [0.218, 7.221, 3.538], [9.662, 10.34, 8.783], [5.985, 2.478, 7.973], [9.846, 4.276, 0.345], [6.586, 1.102, 3.56], [10.313, 8.879, 4.872], [1.838, 2.108, 6.225], [0.518, 5.023, 2.222], [9.927, 3.512, 9.159], [10.829, 10.906, 2.752], [10.435, 10.97, 0.216], [0.362, 8.686, 9.816], [0.919, 3.4, 10.485], [2.814, 8.848, 3.749], [0.338, 7.366, 0.916], [6.049, 0.387, 9.771], [2.85, 3.489, 1.347], [8.678, 0.854, 5.239], [8.771, 6.377, 1.869], [9.778, 5.42, 7.848], [6.14, 0.923, 6.137], [3.983, 3.736, 10.059], [2.834, 3.056, 8.123], [10.045, 2.795, 4.857], [4.714, 7.477, 3.126], [2.939, 5.343, 8.693], [6.73, 5.543, 2.744], [9.888, 8.491, 7.324], [8.527, 11.003, 2.317], [8.0, 8.659, 8.757], [8.689, 8.186, 10.966], [1.278, 0.021, 9.404], [5.819, 5.098, 6.372], [7.453, 1.885, 1.042], [3.102, 7.641, 8.455], [4.548, 5.057, 4.002], [7.057, 8.402, 2.003]], "Si": [[10.898, 10.275, 9.799], [0.19, 0.793, 1.453], [8.821, 3.846, 4.554], [0.893, 6.594, 2.234], [10.284, 3.991, 1.901], [5.149, 5.923, 2.761], [4.211, 4.018, 0.627], [10.93, 8.08, 6.16], [7.278, 4.375, 6.382], [4.368, 5.055, 5.614], [7.091, 0.683, 2.087], [3.056, 7.715, 6.829], [7.172, 1.495, 5.023], [2.607, 9.434, 5.258], [1.398, 8.099, 10.93], [8.577, 7.942, 1.569], [2.32, 10.935, 10.673], [1.533, 2.709, 0.854]]}}, "notes_on_the_results": {"known_limit": "Over the 6 cells of amorphous B₅₁Si₄₉ oxynitride with 22% N, 9 of the 119 B atoms have only two neighbours. The learned potential's fast quench often leaves such atoms, so boron's coordination here, and the properties that depend on it, needn't be a real glass's."}, "run_times": ["melt and quench on the learned potential PET-MAD-S 1.6 (with VASP's single points, to correct its pressure), 6 runs (98 to 103 atoms): 6,085 to 7,356 s each on 4 vCPUs (AMD EPYC).", "r²SCAN+rVV10 relaxation in VASP, 6 runs (98 to 103 atoms): 308 to 884 s each on 16 vCPUs (AMD EPYC).", "r²SCAN response to a field in VASP, 4 runs (98 to 100 atoms): 749 to 1,493 s each on 16 vCPUs (AMD EPYC, Intel Xeon).", "r²SCAN+rVV10 force constants in VASP, 4 runs (98 to 100 atoms): 429 to 556 s each on 16 vCPUs (AMD EPYC, Intel Xeon).", "r²SCAN+rVV10 elastic constants in VASP, 6 runs (98 to 103 atoms): 616 to 1,135 s each on 16 vCPUs (AMD EPYC, Intel Xeon).", "HSE06 levels in VASP, 4 runs (98 to 100 atoms): 65 to 125 s each on 16 vCPUs (AMD EPYC, Intel Xeon).", "r²SCAN optical spectrum in VASP, 4 runs (98 to 100 atoms): 358 to 553 s each on 16 vCPUs (AMD EPYC, Intel Xeon)."]}